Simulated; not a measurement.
{"material": "amorphous SiO₂/largely crystalline HfO₂ with an oxide layer of 75% Nb and 25% Ac", "family": "dipole layers between amorphous silica and largely crystalline hafnia", "design": {"dopant": "Ac", "codopant": "Nb", "share": 75}, "added_cations_1e14_per_cm2": {"Ac": 1.81, "Nb": 5.44}, "method": "Learned potentials made this structure. NEP89 quenched the two films, and PET-MAD relaxed them, and then, with every mass set to 25 u, melted the middle of the stack at 5000 K, held it at 3200 K for 4.5 ps, cooled it to 1400 K in 9 ps and then to 100 K, and relaxed it. r²SCAN at 500 eV (PAW, Γ point, dipole correction) then relaxed it for up to 12 steps, towards 0.12 eV/Å. Atoms tagged 0 stayed where the potentials put them, and those tagged 2 moved as one body. The undoped stacks' and crystalline oxides' values were calculated beforehand in the DFT code, with the same PAW files. A threshold shift is the vacuum step of a blank, which is the same stack with a layer of HfO₂, less this stack's.", "check_against_measurements": "This method missed its check: for six elements, differences between mean shifts were 0.32 V off, where 0.25 was allowed and predicting no change gives 0.44. That supports a large change's direction, and not its size. The other quantities are unchecked. No measured shift was compared for Ac. No measured shift was compared for Nb.", "limits": "There is no silicon channel, gate metal or fixed charge, and the layer was put at the interface by hand. The potentials have no explicit long-range electrostatics. PET-MAD's energies favour large dipoles more than r²SCAN's do, so it probably exaggerates differences between layers. The slab's free faces can set its gap. The melt's height is fixed by an assumed volume for each oxide, which the added thickness mostly repeats.", "note": "This is one small glass. Its step scatters from glass to glass by 0.6 to 1.2 V, depending on the layer, so only the mean of many is a prediction. A state's shares are as the DFT code divides it among the atoms, and another division would give other shares.", "zero_of_the_shifts": "The blank only adds HfO₂ to HfO₂, which should shift nothing, yet its vacuum step lies 0.26 ± 0.05 V from that of the stack with no layer, for an unknown cause. So the zero of these shifts is unsure by about that much, and those from the blank were mostly more negative than the measured ones. This layer's mean shift is negative from the blank and positive from the stack with no layer, so the calculation doesn't show which way it moves a threshold.", "threshold_shift_of_all_cells_V": {"mean": -0.181, "standard_error": 0.074, "cells": 128, "mean_from_the_stack_with_no_layer": 0.084}, "r2SCAN": {"vacuum_step_hafnia_less_silica_eV": -2.361, "slab_gap_eV": 3.623, "highest_filled_state_shares": {"O": 0.95, "Si": 0.01, "Hf": 0.01, "Nb": 0.02, "Ac": 0.01}, "lowest_empty_state_shares": {"O": 0.32, "Si": 0.0, "Hf": 0.04, "Nb": 0.63, "Ac": 0.01}, "threshold_shift_V": 0.417, "largest_force_left_eV_per_angstrom": 0.088, "dopants": {"Ac": {"effective_coordination_number": 5.82, "oxygen_bond_angstrom": 2.572, "share_of_its_oxygens_on_Si": 0.07, "share_of_its_oxygens_on_Hf": 0.64}, "Nb": {"effective_coordination_number": 4.57, "oxygen_bond_angstrom": 1.921, "share_of_its_oxygens_on_Si": 0.05, "share_of_its_oxygens_on_Hf": 0.45}}, "Si_O_Si_bridges": 47, "oxygens_on_one_Si": 2, "O_O_bonds": 0}, "structure_from_the_learned_potentials": {"cell_angstrom": [10.5, 10.5, 30.0], "elements": "O O O O O Si Si O Si Si Si Si O O O O O O Si O O O Si O Si Si O Si Si O O O O O O Si O O O O Si O O O O Si Si Si O O O Si Si Si O O O O O O O Si O O O Si O O Si Si O O Hf Hf O Hf Hf O Hf O O O O O Hf O O O O Hf O O Hf Hf Hf Hf Hf O Hf O O Hf Hf O O O O O O O O Hf O O Hf O Hf O O O O O Hf O O Hf O O O O O Hf O O O O Hf O Hf O O O Hf O Nb O O O Nb O O O O O O O O O O Ac O Nb Ac O O O Nb Nb Nb O", "tags": "11100010101011010011110001001100010111001110101101010011110111000111000021212112221112111112212111112221211122222222222121111112212221112112122211111111111111111111111111", "positions_angstrom": [[7.344, 0.677, 9.866], [1.285, 7.919, 9.772], [9.633, 8.568, 12.739], [3.056, 2.138, 5.366], [9.836, 2.84, 7.659], [6.588, 8.017, 8.616], [9.304, 7.065, 12.159], [6.633, 6.939, 7.412], [2.812, 8.246, 9.394], [5.746, 5.693, 6.924], [5.577, 3.475, 11.415], [9.728, 3.36, 6.104], [9.406, 9.634, 10.41], [3.748, 9.229, 13.101], [7.892, 8.933, 8.461], [2.579, 0.176, 11.152], [4.562, 0.267, 6.533], [6.863, 2.815, 7.599], [6.322, 6.55, 11.565], [1.885, 2.401, 12.131], [6.572, 2.305, 11.977], [6.411, 7.346, 10.117], [1.737, 2.535, 6.2], [1.404, 1.349, 7.276], [3.181, 6.99, 6.779], [0.608, 6.457, 9.973], [0.522, 5.616, 8.608], [4.098, 9.515, 7.4], [9.384, 9.99, 11.981], [2.232, 6.736, 17.126], [2.936, 9.624, 8.552], [5.341, 8.984, 8.289], [10.031, 4.957, 6.23], [0.116, 0.514, 12.196], [1.696, 6.51, 6.378], [1.3, 1.176, 11.273], [3.766, 8.44, 10.674], [2.409, 7.04, 13.103], [3.284, 7.019, 8.414], [5.412, 4.876, 8.285], [3.866, 9.794, 11.592], [0.663, 1.578, 9.798], [6.235, 4.946, 11.309], [1.871, 3.975, 6.968], [4.213, 3.602, 12.248], [6.883, 3.196, 6.004], [1.448, 5.809, 12.688], [2.895, 3.201, 13.13], [3.531, 8.483, 6.277], [8.195, 8.33, 16.367], [0.426, 2.668, 5.244], [3.887, 7.645, 13.457], [5.512, 3.273, 8.399], [0.095, 1.511, 8.231], [9.642, 6.771, 10.59], [7.731, 6.797, 12.352], [1.492, 5.628, 11.062], [10.343, 6.098, 12.974], [6.562, 4.777, 5.875], [5.287, 0.059, 11.415], [7.905, 0.083, 12.308], [8.489, 10.2, 9.222], [9.449, 0.382, 8.134], [4.343, 6.039, 6.199], [8.344, 2.953, 5.396], [6.748, 0.786, 11.402], [5.31, 2.887, 9.925], [5.103, 6.972, 12.577], [0.892, 5.282, 7.07], [4.426, 1.811, 6.157], [4.299, 2.592, 7.58], [5.72, 2.302, 5.309], [7.382, 1.735, 24.326], [0.423, 2.911, 20.65], [2.129, 0.591, 24.745], [0.398, 8.093, 20.529], [3.881, 1.742, 24.326], [3.793, 9.308, 18.904], [9.051, 0.295, 19.357], [2.126, 5.845, 24.753], [0.378, 2.995, 22.747], [9.129, 8.284, 24.695], [5.586, 6.784, 20.874], [9.143, 9.407, 21.05], [3.718, 2.924, 20.683], [5.633, 0.591, 24.749], [5.732, 5.333, 17.25], [4.055, 6.765, 18.803], [2.064, 1.628, 20.785], [7.528, 2.916, 20.68], [0.403, 9.565, 19.029], [0.376, 5.52, 22.939], [3.876, 6.995, 24.323], [2.222, 0.283, 19.288], [9.129, 9.652, 23.217], [5.619, 5.383, 19.375], [7.364, 8.055, 20.601], [5.608, 3.888, 21.035], [9.171, 5.495, 19.323], [9.117, 6.904, 20.758], [9.126, 5.843, 24.756], [0.378, 1.738, 24.326], [5.63, 9.656, 23.22], [7.019, 1.331, 19.632], [5.628, 5.847, 24.753], [2.167, 9.374, 21.018], [5.61, 9.368, 20.956], [0.403, 1.571, 15.857], [7.381, 0.27, 22.928], [5.628, 3.033, 24.7], [9.13, 3.03, 24.709], [2.128, 9.658, 23.217], [2.125, 8.286, 24.689], [0.378, 8.246, 22.736], [7.379, 6.992, 24.325], [0.378, 0.273, 22.931], [9.128, 4.402, 23.234], [7.388, 2.992, 22.747], [5.625, 8.287, 24.695], [2.118, 6.851, 20.479], [3.879, 8.247, 22.737], [7.57, 5.839, 15.187], [2.152, 5.552, 18.753], [2.12, 4.141, 21.125], [5.681, 0.351, 17.049], [5.671, 10.434, 19.044], [2.496, 9.242, 16.587], [7.383, 8.242, 22.739], [3.878, 5.519, 22.94], [0.375, 1.627, 18.938], [3.882, 0.273, 22.933], [5.629, 4.407, 23.231], [2.13, 3.032, 24.701], [8.183, 0.349, 14.974], [9.193, 4.207, 21.084], [3.858, 4.202, 19.094], [0.377, 6.994, 24.323], [7.495, 9.389, 19.071], [3.852, 7.986, 20.557], [9.127, 0.586, 24.747], [9.222, 1.707, 20.81], [7.381, 5.519, 22.939], [2.126, 4.405, 23.23], [3.88, 2.995, 22.744], [9.242, 4.918, 15.558], [2.01, 4.532, 13.473], [8.762, 0.817, 17.468], [0.228, 6.88, 18.792], [3.697, 7.942, 16.9], [8.763, 5.841, 17.332], [7.423, 4.256, 19.222], [0.441, 4.334, 19.161], [3.436, 2.574, 14.505], [2.102, 4.035, 17.09], [5.73, 8.163, 17.039], [4.035, 7.43, 15.082], [9.174, 3.356, 14.508], [6.992, 2.684, 16.105], [2.58, 1.455, 17.663], [4.476, 2.749, 16.546], [6.057, 9.231, 14.496], [7.032, 6.649, 16.829], [0.205, 8.178, 16.622], [7.221, 6.758, 18.945], [9.633, 3.518, 16.978], [4.294, 1.281, 19.676], [0.934, 2.561, 17.257], [6.892, 9.73, 15.899], [8.628, 1.957, 15.85], [0.119, 6.072, 15.481]]}, "structure_after_r2SCAN": {"cell_angstrom": [10.5, 10.5, 30.0], "elements": "O O O O O Si Si O Si Si Si Si O O O O O O Si O O O Si O Si Si O Si Si O O O O O O Si O O O O Si O O O O Si Si Si O O O Si Si Si O O O O O O O Si O O O Si O O Si Si O O Hf Hf O Hf Hf O Hf O O O O O Hf O O O O Hf O O Hf Hf Hf Hf Hf O Hf O O Hf Hf O O O O O O O O Hf O O Hf O Hf O O O O O Hf O O Hf O O O O O Hf O O O O Hf O Hf O O O Hf O Nb O O O Nb O O O O O O O O O O Ac O Nb Ac O O O Nb Nb Nb O", "tags": "11100010101011010011110001001100010111001110101101010011110111000111000021212112221112111112212111112221211122222222222121111112212221112112122211111111111111111111111111", "positions_angstrom": [[7.342, 0.675, 9.856], [1.278, 7.925, 9.763], [9.646, 8.552, 12.706], [3.056, 2.138, 5.366], [9.836, 2.84, 7.659], [6.588, 8.017, 8.616], [9.309, 7.047, 12.151], [6.633, 6.939, 7.412], [2.806, 8.245, 9.388], [5.746, 5.693, 6.924], [5.606, 3.462, 11.39], [9.728, 3.36, 6.104], [9.414, 9.638, 10.398], [3.821, 9.179, 13.096], [7.892, 8.933, 8.461], [2.551, 0.114, 11.181], [4.562, 0.267, 6.533], [6.863, 2.815, 7.599], [6.36, 6.506, 11.517], [1.92, 2.388, 12.072], [6.56, 2.276, 11.994], [6.43, 7.33, 10.099], [1.737, 2.535, 6.2], [1.404, 1.349, 7.276], [3.181, 6.99, 6.779], [0.615, 6.459, 9.968], [0.522, 5.616, 8.608], [4.098, 9.515, 7.4], [9.381, 9.984, 11.97], [2.603, 6.646, 17.036], [2.936, 9.624, 8.552], [5.341, 8.984, 8.289], [10.031, 4.957, 6.23], [0.102, 0.52, 12.204], [1.696, 6.51, 6.378], [1.295, 1.15, 11.266], [3.764, 8.416, 10.667], [2.438, 7.019, 13.138], [3.284, 7.019, 8.414], [5.412, 4.876, 8.285], [3.867, 9.765, 11.587], [0.661, 1.558, 9.796], [6.324, 4.902, 11.263], [1.871, 3.975, 6.968], [4.223, 3.661, 12.165], [6.883, 3.196, 6.004], [1.467, 5.796, 12.692], [2.937, 3.185, 13.061], [3.531, 8.483, 6.277], [8.508, 8.274, 16.175], [0.426, 2.668, 5.244], [3.954, 7.587, 13.402], [5.512, 3.273, 8.399], [0.095, 1.511, 8.231], [9.648, 6.749, 10.59], [7.738, 6.791, 12.334], [1.507, 5.653, 11.066], [10.342, 6.072, 12.985], [6.562, 4.777, 5.875], [5.273, 0.049, 11.389], [7.886, 0.044, 12.276], [8.49, 10.2, 9.216], [9.449, 0.382, 8.134], [4.343, 6.039, 6.199], [8.344, 2.953, 5.396], [6.735, 0.767, 11.384], [5.344, 2.851, 9.914], [5.108, 6.889, 12.485], [0.892, 5.282, 7.07], [4.426, 1.811, 6.157], [4.299, 2.592, 7.58], [5.72, 2.302, 5.309], [7.773, 1.645, 24.153], [0.803, 2.81, 20.475], [2.52, 0.501, 24.573], [0.785, 8.013, 20.369], [4.272, 1.652, 24.153], [4.187, 9.239, 18.765], [9.419, 0.229, 19.189], [2.517, 5.755, 24.581], [0.77, 2.905, 22.574], [9.52, 8.195, 24.522], [5.984, 6.71, 20.726], [9.528, 9.333, 20.885], [4.111, 2.846, 20.502], [6.025, 0.501, 24.576], [6.102, 5.29, 17.098], [4.444, 6.696, 18.68], [2.453, 1.555, 20.588], [7.912, 2.848, 20.505], [0.783, 9.467, 18.862], [0.768, 5.43, 22.766], [4.268, 6.905, 24.151], [2.592, 0.208, 19.081], [9.521, 9.563, 23.044], [6.007, 5.32, 19.207], [7.749, 7.979, 20.43], [6.001, 3.814, 20.871], [9.556, 5.416, 19.147], [9.49, 6.824, 20.595], [9.518, 5.753, 24.584], [0.77, 1.648, 24.154], [6.022, 9.566, 23.048], [7.416, 1.249, 19.487], [6.02, 5.757, 24.58], [2.55, 9.306, 20.86], [5.997, 9.302, 20.805], [0.757, 1.6, 15.675], [7.773, 0.18, 22.756], [6.02, 2.943, 24.528], [9.521, 2.94, 24.536], [2.519, 9.569, 23.044], [2.517, 8.196, 24.516], [0.769, 8.156, 22.564], [7.771, 6.902, 24.153], [0.769, 0.183, 22.758], [9.52, 4.312, 23.061], [7.78, 2.903, 22.575], [6.016, 8.198, 24.522], [2.512, 6.785, 20.35], [4.271, 8.157, 22.564], [7.939, 5.776, 15.047], [2.532, 5.453, 18.632], [2.506, 4.065, 20.944], [6.036, 0.304, 16.915], [6.05, 10.37, 18.886], [2.834, 9.174, 16.536], [7.775, 8.152, 22.566], [4.269, 5.429, 22.768], [0.726, 1.531, 18.777], [4.274, 0.183, 22.76], [6.02, 4.317, 23.058], [2.522, 2.943, 24.528], [8.522, 0.289, 14.808], [9.58, 4.132, 20.914], [4.256, 4.127, 18.926], [0.768, 6.904, 24.15], [7.87, 9.31, 18.902], [4.24, 7.919, 20.406], [9.519, 0.496, 24.574], [9.601, 1.634, 20.655], [7.772, 5.429, 22.767], [2.517, 4.316, 23.057], [4.272, 2.905, 22.571], [9.63, 4.849, 15.394], [2.029, 4.493, 13.424], [9.136, 0.751, 17.302], [0.629, 6.766, 18.683], [4.045, 7.873, 16.809], [9.186, 5.858, 17.157], [7.814, 4.184, 19.047], [0.816, 4.215, 18.978], [3.54, 2.526, 14.391], [2.478, 3.975, 16.958], [6.073, 8.096, 16.881], [4.278, 7.342, 14.985], [9.54, 3.291, 14.35], [7.362, 2.623, 15.948], [2.912, 1.402, 17.499], [4.799, 2.715, 16.34], [6.308, 9.216, 14.374], [7.416, 6.605, 16.674], [0.546, 8.05, 16.501], [7.604, 6.692, 18.782], [9.951, 3.475, 16.842], [4.685, 1.227, 19.482], [1.274, 2.532, 17.108], [7.213, 9.694, 15.734], [8.987, 1.897, 15.679], [0.576, 5.903, 15.36]]}, "run_times": ["melt and quench of 2 cells with the learned potential PET-MAD, 64 runs (170 atoms): 3,037 to 6,193 s each on 4 vCPUs (AMD EPYC, Intel Xeon).", "r²SCAN relaxation, 128 runs (170 atoms): 350 to 2,711 s each on 16 vCPUs (AMD EPYC, Intel Xeon).", "HSE06 single point, 4 runs (170 atoms): 1,071 to 3,193 s each on 16 vCPUs (AMD EPYC, Intel Xeon)."]}